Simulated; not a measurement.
{"formula": "C10H8Cl2N2OPb", "space_group": "C2", "property": "electric field gradients and quadrupole couplings", "method": {"name": "r²SCAN+rVV10", "program": "dft", "known_error": "In our tests on 74 crystals, 83 quadrupole couplings of various elements lay typically 10% from the measured ones, and within 25% four times in five, though small ones can be far off."}, "notes": ["The gradients are for atoms at rest. Vzz is the tensor's principal value of largest size. A coupling is the size of eQVzz/h, for the isotope's tabulated quadrupole moment Q (Stone, IAEA, INDC(NDS)-0833, 2021). A site's number counts its element's sites in the structure's order.", "Spin–orbit coupling is left out, which can move the gradients at and beside Pb. In our tests it moved some heavy elements' by next to nothing, and Bi's in Bi₂Se₃ by over half.", "We haven't compared a gradient at Pb1 and Pb2 with measurement, so the known error doesn't cover it.", "Our tests had no ²H, and no ¹⁴N in a molecule. Where water or a CH₃, NH₃ or NH₄ group turns, a measured coupling is an average, and can be far smaller.", "The remaining notes are on the crystal's structure and ground state.", "The gap in r²SCAN+rVV10 is typically 20 to 30% too narrow, by our tests."], "structure": {"cell": {"a": 16.554, "b": 3.995, "c": 17.797, "beta": 94.62}, "sites": [["N", "4c", 0.1162, 0, 0.4104], ["N", "4c", 0.1688, 0.0052, 0.8957], ["H", "4c", 0.04, 0.7476, 0.332], ["H", "4c", 0.077, 0.1883, 0.8219], ["H", "4c", 0.1186, 0.8704, 0.2252], ["H", "4c", 0.1392, 0.9753, 0.7084], ["H", "4c", 0.1668, 0.0767, 0.1405], ["H", "4c", 0.1992, 0.2623, 0.4799], ["H", "4c", 0.213, 0.911, 0.6208], ["H", "4c", 0.2366, 0.3041, 0.0355], ["Pb", "2a", 0, 0.0919, 0], ["Pb", "2b", 0, 0.8841, 0.5], ["C", "4c", 0.0953, 0.8948, 0.3402], ["C", "4c", 0.1402, -0.0342, 0.2801], ["C", "4c", 0.1331, 0.0477, 0.825], ["C", "4c", 0.1696, 0.9276, 0.7636], ["C", "4c", 0.1846, 0.1777, 0.4224], ["C", "4c", 0.2109, 0.1571, 0.2915], ["C", "4c", 0.2236, 0.2059, 0.1533], ["C", "4c", 0.2334, 0.2603, 0.3655], ["C", "4c", 0.2386, 0.8288, 0.9067], ["C", "4c", 0.2439, 0.7588, 0.7725], ["O", "4c", 0.1385, 0.1428, 0.9538], ["Cl", "4c", 0.0395, 0.5983, 0.1137], ["Cl", "4c", 0.0824, 0.355, 0.595]], "relaxed_in": "r²SCAN+rVV10", "starting_structure": "a measured one from the Crystallography Open Database"}, "values": {"sites": {"N1": {"Vzz_1e21_V_per_m2": -7.78, "asymmetry": 0.24, "isotope": "14N", "quadrupole_coupling_size_MHz": 3.84, "highest_NQR_line_MHz": 3.11}, "N2": {"Vzz_1e21_V_per_m2": 4.12, "asymmetry": 0.08, "isotope": "14N", "quadrupole_coupling_size_MHz": 2.03, "highest_NQR_line_MHz": 1.56}, "H1": {"Vzz_1e21_V_per_m2": 2.72, "asymmetry": 0.09, "isotope": "2H", "quadrupole_coupling_size_MHz": 0.188, "highest_NQR_line_MHz": 0.145}, "H2": {"Vzz_1e21_V_per_m2": 2.76, "asymmetry": 0.09, "isotope": "2H", "quadrupole_coupling_size_MHz": 0.191, "highest_NQR_line_MHz": 0.148}, "H3": {"Vzz_1e21_V_per_m2": 2.77, "asymmetry": 0.08, "isotope": "2H", "quadrupole_coupling_size_MHz": 0.191, "highest_NQR_line_MHz": 0.147}, "H4": {"Vzz_1e21_V_per_m2": 2.76, "asymmetry": 0.08, "isotope": "2H", "quadrupole_coupling_size_MHz": 0.191, "highest_NQR_line_MHz": 0.147}, "H5": {"Vzz_1e21_V_per_m2": 2.81, "asymmetry": 0.08, "isotope": "2H", "quadrupole_coupling_size_MHz": 0.194, "highest_NQR_line_MHz": 0.15}, "H6": {"Vzz_1e21_V_per_m2": 2.77, "asymmetry": 0.07, "isotope": "2H", "quadrupole_coupling_size_MHz": 0.191, "highest_NQR_line_MHz": 0.147}, "H7": {"Vzz_1e21_V_per_m2": 2.79, "asymmetry": 0.08, "isotope": "2H", "quadrupole_coupling_size_MHz": 0.193, "highest_NQR_line_MHz": 0.149}, "H8": {"Vzz_1e21_V_per_m2": 2.71, "asymmetry": 0.07, "isotope": "2H", "quadrupole_coupling_size_MHz": 0.187, "highest_NQR_line_MHz": 0.144}, "Pb1": {"Vzz_1e21_V_per_m2": 10.9, "asymmetry": 0.45}, "Pb2": {"Vzz_1e21_V_per_m2": 2.15, "asymmetry": 0.64}, "C1": {"Vzz_1e21_V_per_m2": 3.02, "asymmetry": 0.72}, "C2": {"Vzz_1e21_V_per_m2": 3.11, "asymmetry": 0.15}, "C3": {"Vzz_1e21_V_per_m2": -2.98, "asymmetry": 0.14}, "C4": {"Vzz_1e21_V_per_m2": 3.15, "asymmetry": 0.22}, "C5": {"Vzz_1e21_V_per_m2": 2.92, "asymmetry": 0.73}, "C6": {"Vzz_1e21_V_per_m2": 3.31, "asymmetry": 0.37}, "C7": {"Vzz_1e21_V_per_m2": 3.24, "asymmetry": 0.15}, "C8": {"Vzz_1e21_V_per_m2": 3.0, "asymmetry": 0.1}, "C9": {"Vzz_1e21_V_per_m2": -3.13, "asymmetry": 0.21}, "C10": {"Vzz_1e21_V_per_m2": 2.69, "asymmetry": 0.32}, "O": {"Vzz_1e21_V_per_m2": 25.7, "asymmetry": 0.45, "isotope": "17O", "quadrupole_coupling_size_MHz": 15.9, "highest_NQR_line_MHz": 4.6}, "Cl1": {"Vzz_1e21_V_per_m2": -4.58, "asymmetry": 0.35, "Vzz_axis": "at 72° to the line to its nearest atom, an H", "isotope": "35Cl", "quadrupole_coupling_size_MHz": 9.05, "highest_NQR_line_MHz": 4.62}, "Cl2": {"Vzz_1e21_V_per_m2": -4.78, "asymmetry": 0.72, "Vzz_axis": "at 78° to the line to its nearest atom, an H", "isotope": "35Cl", "quadrupole_coupling_size_MHz": 9.44, "highest_NQR_line_MHz": 5.11}}}, "ground_state": {"method": "r²SCAN+rVV10", "program": "dft", "energy_above_hull_meV_per_atom": 278, "magnetic_order": "none"}, "notes_on_the_results": {"notes": ["By Löwdin's projections, Cl1's p orbital along the axis of Vzz holds 1.93 electrons, and the two across it 1.81 each on average; Cl2's p orbital along the axis of Vzz holds 1.93 electrons, and the two across it 1.81 each on average. These counts move charge from anions to cations, so they compare only between sites with like neighbours, and to about 0.03 electron. In our tests an imbalance of under 0.2 electron followed the gradient poorly."]}, "run_times": {"this_property": ["r²SCAN+rVV10 single point with electric field gradients (48 atoms, 80 k-points): 30 s on 16 vCPUs (AMD EPYC).", "r²SCAN+rVV10 single point (48 atoms, 80 k-points): 53 s on 16 vCPUs (AMD EPYC).", "Together these used 22 vCPU-minutes."]}}